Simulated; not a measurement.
{"formula": "Cu5MgCl12", "space_group": "C2/m", "property": "Bader charges", "method": {"name": "r²SCAN+U+rVV10 (U = 3 eV on Cu), with Bader's analysis of the density", "program": "our DFT code", "known_error": "In our tests on over 100 crystals, our DFT code's and VASP's mean charges of an element differed by 0.01 e in the median, and by about 0.3 e at most, in perchlorates, where our DFT code's match a calculation with all the electrons."}, "notes": ["Sites are numbered by element in the order of the structure's list, and are given only where an element's atoms differ by 0.05 e or more.", "A Bader charge is not an oxidation state: in a salt it's usually smaller, and in an alloy it also counts how the atoms share the space.", "Our own script averages the atoms' charges, and gives any maximum of the density on a bond between two like atoms of a non-metal or metalloid to those atoms.", "The remaining notes are on the crystal's structure and ground state.", "In our tests on five chlorides and bromides, the gap in r²SCAN with a U was up to 1.5 eV too narrow.", "r²SCAN+U+rVV10 can choose the wrong magnetic order, or give one to a crystal that really has none."], "structure": {"cell": {"a": 6.601, "b": 10.027, "c": 11.81, "beta": 102.93}, "sites": [["Cu", "2a", 0, 0, 0], ["Cu", "4g", 0, 0.3329, 0], ["Cu", "4h", 0, 0.1678, 0.5], ["Mg", "2d", 0, 0.5, 0.5], ["Cl", "4i", 0.1009, 0, 0.3897], ["Cl", "4i", 0.3338, 0, 0.8815], ["Cl", "8j", 0.0816, 0.3249, 0.3774], ["Cl", "8j", 0.1678, 0.1666, 0.1174]], "relaxed_in": "r²SCAN+U+rVV10 (U = 3 eV on Cu)", "starting_structure": "a calculated one from the Alexandria database"}, "values": {"mean_charges_e": {"Cu": 1.01, "Mg": 1.73, "Cl": -0.57}, "charges_of_unlike_sites_e": {"Cl1": -0.57, "Cl2": -0.51, "Cl3": -0.65, "Cl4": -0.5}, "mean_basin_volumes_Å3": {"Cu": 10.8, "Mg": 5.4, "Cl": 26.8}}, "ground_state": {"method": "r²SCAN+U+rVV10", "program": "our DFT code", "energy_above_hull_meV_per_atom": 13, "magnetic_order": "antiferromagnetic"}, "run_times": {"this_property": ["Our DFT code, r²SCAN+U+rVV10 single point with Bader charges (36 atoms, 64 k-points, spin-polarised): 3.4 min on 16 vCPUs (Intel Xeon)."]}}